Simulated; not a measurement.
{"fragment": "Mo(CH2CHCH2)4", "formula": "MoC12H20", "covered_by": "O*, 20 in the cell, or 11.4 a nm²", "face": "Mo(110)", "about": "Part of a network of reactions for the thermal atomic layer deposition of Mo on itself. The slab was cut from the crystal at rev-vdW-DF2's lattice (a = 3.149 Å), and is 6.7 Å thick, with its lowest 50% of atoms held. In rev-vdW-DF2's tests of this slab with Cl, CO and an adatom, a finer k-mesh than the energies' moved an energy of adsorption by up to 0.03 eV (1.5%), a wider cell (where the site was the same) by 0.02 eV (0.8%), and more held layers by 0.02 eV (0.9%), where the percentages are of those energies' mean size. ", "method": "Plane-wave PAW DFT in our DFT code. rev-vdW-DF2 made the structures and vibrations, from starts that learned potentials proposed, and r²SCAN+rVV10, optB88-vdW and RPBE are single points on those structures. optB88-vdW is close kin to rev-vdW-DF2, so their agreement shows little. RPBE has no dispersion, so it binds large fragments too weakly, to the slab and to each other. A star marks what is adsorbed. Energies are electronic, with no zero-point energy unless they say so. PET-MAD ran with D3 dispersion. The slab is Mo100, with its lowest 50 atoms held, in a cell of 1.75 nm² by 27.5 Å, with a dipole correction. Its k-mesh is 2×2 shifted for structures and 3×3 for energies, which are extrapolated from a Gaussian smearing of 0.2 eV. Each energy had a search for lower electronic states. rev-vdW-DF2's also tested for a magnet, and the other methods have spin only where it found one. In a bond or a structure the slab's atoms are marked (s) and the layer's (l), and z is from the slab's highest atom under the layer alone. Atoms count as bonded within 1.22 times the sum of their covalent radii plus 0.1 Å, and hollows of different stacking aren't told apart. Wavenumbers are with the slab held still, so by the reduced mass the stretch of a bond to one of its atoms is too low, by up to about half where that atom is much the lighter. The layer is held still too, so the stretch of a heavy atom's bond to one of its light atoms can be several times too low. The layer's copies are spectators, and whatever the equation names is added to them. Every structure has that same count, which stay whole on the slab but are arranged anew, and its energy is taken against the layer alone, as its own search arranged it, which needn't be the lowest way. What is added can squeeze the spectators into the rest of a small cell, which can cost more than on a wide face at this coverage. Only a metal atom that is added, bare or in a complex, may bond to spectators, and not if one of its ligands is their like. Any other bond to one counts as another species, and so as another step. Whether such a layer would form, or last at a process's temperature, isn't tested here.", "the_layer_alone_in_rev-vdW-DF2": {"copies_by_their_bonds": {"O to 3 Mo": 16, "O to 4 Mo": 4}}, "known_errors": ["Against 9 binding energies of H, O and small molecules on Ru, Rh and Ir, derived from measurements, the mean absolute error was 0.33 eV (29% of the mean size) in rev-vdW-DF2, 0.49 (43%) in r²SCAN+rVV10, 0.33 (29%) in optB88-vdW and 0.29 (25%) in RPBE. In rev-vdW-DF2, all of them were too strong. RPBE's error is mostly that of NH₃ and two alkanes, which it binds too weakly or not at all. In rev-vdW-DF2, 7 differences between them of over 0.2 eV (0.61 on average) were 25% off, and 100% had the right sign. So rev-vdW-DF2 missed our pass mark (0.2 eV and 25%, with differences under 50% off and 85% right in sign). Trends between faces are barely tested. No measured case had a halogen, a precursor or a large ligand, or was on Mo or a compound.", "In all 26 whole reactions that were checked against tabulated enthalpies (of metal halides, carbonyls and RuO₄), all four methods put the way from the gaseous precursor to the film too far uphill, by a mean 1.6 to 1.9 eV a molecule (47% to 57% of the mean size). Their spread doesn't show this error, and how it's shared among the steps is unknown.", "That check is of clean faces. Among spectators only two values were checked, water's binding among O on Ru and CO's barrier to burning among O on Rh (with 0.44 of a layer, against the measured 0.5), and the mean absolute error was 0.18 eV (20% of the mean size) in rev-vdW-DF2, 0.33 (37%) in r²SCAN+rVV10, 0.18 (21%) in optB88-vdW and 0.27 (30%) in RPBE. These are too few for a pass.", "A lower arrangement may exist. A fragment that is no step's reactant has seldom had such a start.", "Of 161 random states and tops on covered faces, a search twice as long from another seed found one lower by over 0.1 eV for 29 (18%), by 1.12 eV at most, and only a higher one for 25. It found one for 1 of the 2 that had none.", "In 14 random cases with no spin in the narrower cells, VASP's r²SCAN+rVV10 gave the saddles' heights over their two ends within 0.008 eV of this program's on average (1.0% of their mean size), and 0.04 eV at worst."], "search": "The learned potential PET-MAD relaxed 56 starts, and then 32 changes to the lowest. The starts brought the free molecule down onto the layer or into a hole in it, or took its poses from the clean face, so a lower form may lie behind a barrier. Some were set aside, as it broke up (1 start). Another learned potential relaxed the lowest again. DFT relaxed 5 of the proposed structures.", "reaction": "Mo(CH2CHCH2)4(g) → Mo(CH2CHCH2)4*", "its_energy_eV": {"covered": {"rev-vdW-DF2": -1.05, "r²SCAN+rVV10": -1.34, "optB88-vdW": -1.22, "RPBE": 0.61, "range": "1.95 eV, 185% of their mean size (0.29 eV without RPBE)", "signs": "differ, but only by RPBE's"}, "clean": {"rev-vdW-DF2": -2.42, "r²SCAN+rVV10": -2.95, "optB88-vdW": -2.16, "RPBE": -0.26}}, "rise_from_the_clean_face_eV": {"rev-vdW-DF2": 1.36, "r²SCAN+rVV10": 1.6, "optB88-vdW": 0.93, "RPBE": 0.87, "range": "0.73 eV, 61% of their mean size (0.67 eV without RPBE)", "signs": "agree"}, "in_rev-vdW-DF2": {"bonded": "C to 1 Mo (×3)", "bonded_on_the_clean_face": "C to 3 Mo (×3); C to 1 Mo (×2); H to 1 Mo (×3); C to 2 Mo", "bonds_to_the_slab_Å": {"C2–Mo(s)": [2.67], "C5–Mo(s)": [2.68], "C7–Mo(s)": [2.55]}, "own_bonds_Å": {"Mo1–C2": 2.45, "Mo1–C5": 2.33, "C2–C5": 1.43, "Mo1–C7": 2.46, "C5–C7": 1.44, "Mo1–C10": 2.35, "Mo1–C13": 2.33, "C10–C13": 1.41, "Mo1–C15": 2.37, "C13–C15": 1.4, "Mo1–C18": 2.35, "Mo1–C21": 2.32, "C18–C21": 1.41, "Mo1–C23": 2.36, "C21–C23": 1.41, "Mo1–C26": 2.39, "Mo1–C29": 2.31, "C26–C29": 1.4, "Mo1–C31": 2.3, "C29–C31": 1.42}, "bader_charge_e": 0.23, "bader_charges_e": {"Mo1": 1.36, "C2": -0.25, "C5": -0.21, "C7": -0.33, "C10": -0.17, "C13": -0.09, "C15": -0.14, "C18": -0.16, "C21": -0.08, "C23": -0.18, "C26": -0.15, "C29": -0.09, "C31": -0.17}, "work_function_eV": {"the_layer_alone": 6.07, "with_it": 4.72}, "wavenumbers_cm-1": "31 39 56 64 73 98 155 170 182 207 218 221 238 240 249 268 281 289 292 323 343 348 357 394 409 413 440 494 530 547 560 742 753 759 765 774 778 788 794 817 872 895 897 901 902 913 921 927 928 939 952 955 979 983 999 1013 1014 1016 1019 1156 1197 1203 1214 1217 1229 1251 1258 1364 1397 1398 1410 1433 1449 1465 1467 1480 1506 1509 1513 3020 3023 3033 3038 3050 3053 3056 3058 3068 3077 3081 3101 3111 3113 3122 3131 3142 3147 3172 3179", "to_the_nearest_spectators_Å": ["H8–O(l) 2.26", "H3–O(l) 2.26", "H9–O(l) 2.29"], "structure_Å": "Mo1 0.00 0.00 4.61; C2 0.53 -1.27 2.59; H3 1.57 -0.97 2.50; H4 0.32 -2.33 2.73; C5 -0.57 -0.38 2.39; H6 -1.56 -0.83 2.37; C7 -0.46 1.05 2.43; H8 -1.36 1.65 2.59; H9 0.49 1.56 2.36; C10 -1.83 -1.44 4.87; H11 -1.83 -1.83 5.88; H12 -1.98 -2.22 4.10; C13 -2.32 -0.15 4.58; H14 -2.78 0.04 3.61; C15 -2.03 0.97 5.37; H16 -2.31 1.95 4.98; H17 -1.96 0.91 6.45; C18 0.47 2.23 5.18; H19 0.19 2.78 4.28; H20 0.08 2.64 6.11; C21 1.67 1.49 5.23; H22 2.09 1.30 6.22; C23 2.16 0.80 4.11; H24 2.17 1.27 3.12; H25 3.00 0.11 4.26; C26 1.05 -2.03 5.29; H27 0.23 -2.75 5.30; H28 1.94 -2.35 4.76; C29 1.19 -1.06 6.28; H30 2.19 -0.65 6.44; C31 0.07 -0.42 6.87; H32 0.27 0.45 7.51; H33 -0.80 -0.99 7.19; Mo(s) -0.04 -1.44 -0.02; Mo(s) -1.06 1.06 -0.05; O(l) -2.80 2.08 0.91; O(l) 2.97 0.13 1.11; O(l) 2.05 2.69 1.11"}, "notes": ["Mo(CH2CHCH2)4* is bound differently on the clean face (C to 3 Mo (×3); C to 1 Mo (×2); H to 1 Mo (×3); C to 2 Mo), so the two faces' values are of unlike states."], "run_times": ["a search for a fragment's layers with the learned potential PET-MAD (137 atoms): 3,365 s on 16 vCPUs (AMD EPYC).", "anneals by molecular dynamics, and relaxations with a learned potential, and not DFT (120 atoms): 127 s on one shared H100.", "relaxations with a learned potential, and not DFT, 2 runs (120 to 153 atoms): 2 to 4 s each on one shared H100.", "rev-vdW-DF2 relaxation of a slab in our DFT code, 9 runs (120 to 153 atoms): 97 to 2,767 s each on 16 vCPUs (AMD EPYC, Intel Xeon).", "rev-vdW-DF2 single point on a slab in our DFT code, with a search for lower electronic states, 2 runs (120 atoms): 64 to 420 s each on 16 vCPUs (AMD EPYC).", "a search for a fragment's poses with the learned potential PET-MAD (133 atoms): 1,931 s on 16 vCPUs (AMD EPYC).", "a search for a fragment's poses among spectators with the learned potential PET-MAD (153 atoms): 899 s on 16 vCPUs (Intel Xeon).", "a run of our DFT code that needed more memory, 2 runs (120 to 153 atoms): 266 to 665 s each on 16 vCPUs (AMD EPYC, Intel Xeon).", "rev-vdW-DF2 single point on a slab in our DFT code, with a search for lower electronic states, 2 runs (120 to 153 atoms): 310 to 316 s each on 32 vCPUs (AMD EPYC).", "r²SCAN+rVV10 single point on a slab in our DFT code, with a search for lower electronic states, 2 runs (120 to 153 atoms): 423 to 712 s each on 16 vCPUs (AMD EPYC, Intel Xeon).", "optB88-vdW single point on a slab in our DFT code, with a search for lower electronic states, 2 runs (120 to 153 atoms): 142 to 351 s each on 16 vCPUs (AMD EPYC, Intel Xeon).", "RPBE single point on a slab in our DFT code, with a search for lower electronic states, 2 runs (120 to 153 atoms): 119 to 310 s each on 16 vCPUs (AMD EPYC, Intel Xeon).", "rev-vdW-DF2 force constants of an adsorbate by finite differences in our DFT code, 6 runs (153 atoms): 1,348 to 6,136 s each on 16 vCPUs (AMD EPYC, Intel Xeon)."]}